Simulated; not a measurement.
{"material": "amorphous Zr₀.₉Ti₀.₁O₂ on Ge₇Sn", "family": "amorphous insulators on silicon, germanium and other cubic channels", "design": {"channel": "Ge7Sn", "host": "Zr", "guest": "Ti", "share": 0.1, "nitrogen": 0}, "what": "one cell of amorphous Zr₀.₉Ti₀.₁O₂", "formula": "Ti3Zr30O66", "method": "Quenched from the melt with the learned potential PET-MAD, which also gave the vibrations, and relaxed with its cell in r²SCAN (our DFT code). The gap with vibrations is from one snapshot, so its difference from the gap at rest is noisy. A gap is at Γ. It passes over one filled level for every 20 anions, and up to as many empty ones that are spread over fewer than ten atoms. The optical permittivity is from r²SCAN in VASP.", "check_against_measurements": {"summary": "This method failed its check, against internal photoemission from one group on 12 channels and photoemission from seven groups on silicon. Between channels, a change in the insulator's conduction edge over the channel's valence edge was 0.68 eV off (root mean square), where 0.5 was allowed and predicting no change gives 0.70. A change of insulator was 0.69 eV off for electrons, against 0.64, and 0.87 for holes, against 0.92. Without silica, both were about twice as far off as predicting no change. Against internal photoemission, the conduction edges of insulators other than silica lay 0.5 eV too low on silicon, on average, and 0.5 eV too high on germanium. Barriers for holes were 0.7 eV too high on average, and Al₂O₃'s and HfO₂'s on silicon 0.9 to 2.3 eV too high. Nine of the alloy channels weren't compared, SiGe among them. The channel's gap, which the barrier for electrons subtracts, is unchecked, as are the density, the permittivity and the bonds.", "properties": {}}, "caveats": ["By our own rule, a cell is partly crystallised if its cations' strongest Bragg peak is over half a perfect crystal's. Glassy ones have 0.15 to 0.4 of it, and some lie between.", "The hybrid's gaps of these glasses can miss those of real films by about 2 eV either way. Silica's is 9.9 eV against a measured 8.9 (Afanas'ev and Stesmans, 2000)."], "quench_ps": 14.1, "partly_crystallised": false, "density_g_cm3": 5.217, "optical_permittivity_zz": 4.618, "gap_ev": {"r2scan": 3.908, "hse06": 5.14, "dielectric_dependent_pbe0": 5.58, "dielectric_dependent_pbe0_with_vibrations": 5.108}, "cations": {"Ti": {"anions_around": 5.667, "median_bond_angstrom": 1.995}, "Zr": {"anions_around": 6.6, "median_bond_angstrom": 2.134}}, "largest_force_left_ev_angstrom": 0.059, "structure_from_learned_potential": {"lattice_angstrom": [[10.771, 0.0, 0.0], [0.0, 10.771, 0.0], [0.0, 0.0, 10.771]], "sites_fractional": [["O", 0.0814, 0.0485, 0.1192], ["Zr", 0.1122, 0.1981, 0.541], ["Zr", 0.4315, 0.9204, 0.1518], ["O", 0.2102, 0.8748, 0.4398], ["O", 0.5207, 0.0315, 0.5115], ["O", 0.3419, 0.2353, 0.9106], ["O", 0.7551, 0.3633, 0.3641], ["Zr", 0.3386, 0.2266, 0.7249], ["O", 0.2301, 0.9445, 0.7915], ["O", 0.7768, 0.9784, 0.6384], ["Zr", 0.0508, 0.5471, 0.491], ["O", 0.6347, 0.7538, 0.9143], ["O", 0.8266, 0.1182, 0.4083], ["O", 0.4406, 0.7153, 0.3905], ["O", 0.344, 0.0179, 0.3083], ["Zr", 0.9548, 0.7366, 0.1297], ["O", 0.3665, 0.8337, 0.9535], ["O", 0.9589, 0.2143, 0.6781], ["Zr", 0.1523, 0.8573, 0.6224], ["O", 0.0236, 0.8283, 0.2667], ["O", 0.4167, 0.4146, 0.2143], ["Zr", 0.9219, 0.3785, 0.7591], ["O", 0.1633, 0.702, 0.7472], ["O", 0.8054, 0.0359, 0.9015], ["Zr", 0.6339, 0.7432, 0.3128], ["O", 0.4471, 0.0485, 0.7914], ["O", 0.3455, 0.8448, 0.6197], ["O", 0.4214, 0.6785, 0.7669], ["Zr", 0.4382, 0.2083, 0.4409], ["O", 0.8343, 0.9715, 0.1404], ["Zr", 0.1476, 0.9659, 0.2848], ["Zr", 0.9242, 0.1267, 0.0463], ["O", 0.5068, 0.2399, 0.6212], ["O", 0.9737, 0.5551, 0.1445], ["O", 0.0223, 0.5145, 0.6805], ["O", 0.4087, 0.4074, 0.7711], ["O", 0.8638, 0.5875, 0.4618], ["Zr", 0.7384, 0.889, 0.9959], ["O", 0.6645, 0.7046, 0.5152], ["O", 0.9214, 0.5197, 0.9045], ["O", 0.7321, 0.4553, 0.0965], ["Zr", 0.9293, 0.0366, 0.7427], ["Zr", 0.2862, 0.554, 0.7296], ["O", 0.0932, 0.1438, 0.35], ["O", 0.8863, 0.7826, 0.9517], ["Zr", 0.6211, 0.6122, 0.0367], ["Zr", 0.7157, 0.0376, 0.2845], ["O", 0.5324, 0.3005, 0.0486], ["Zr", 0.6901, 0.5036, 0.4815], ["Zr", 0.5048, 0.1402, 0.9613], ["O", 0.9694, 0.3024, 0.1781], ["Zr", 0.2859, 0.6776, 0.0369], ["O", 0.2905, 0.6205, 0.2048], ["O", 0.2065, 0.326, 0.106], ["Zr", 0.9854, 0.6845, 0.8175], ["O", 0.5891, 0.0013, 0.063], ["O", 0.2354, 0.5267, 0.9233], ["O", 0.7773, 0.8623, 0.3774], ["O", 0.2785, 0.3039, 0.4045], ["O", 0.2481, 0.8625, 0.1501], ["Zr", 0.1439, 0.3256, 0.2727], ["Zr", 0.3529, 0.392, 0.0219], ["O", 0.3496, 0.0526, 0.042], ["Zr", 0.6062, 0.0535, 0.6737], ["O", 0.7538, 0.7323, 0.1464], ["Ti", 0.8954, 0.432, 0.0576], ["O", 0.059, 0.0231, 0.59], ["Zr", 0.6179, 0.6803, 0.7283], ["Zr", 0.5992, 0.3551, 0.2322], ["O", 0.4477, 0.5601, 0.0142], ["Ti", 0.3963, 0.8676, 0.7832], ["Zr", 0.3515, 0.5363, 0.3574], ["Zr", 0.5988, 0.3809, 0.7516], ["O", 0.03, 0.7348, 0.5253], ["O", 0.6438, 0.5258, 0.8581], ["O", 0.1535, 0.5031, 0.3382], ["O", 0.5689, 0.5231, 0.6248], ["Zr", 0.1895, 0.9596, 0.978], ["O", 0.1076, 0.7597, 0.9906], ["O", 0.8105, 0.6893, 0.71], ["Zr", 0.8444, 0.7844, 0.5419], ["O", 0.5671, 0.87, 0.7178], ["O", 0.003, 0.3436, 0.4416], ["O", 0.518, 0.7487, 0.1441], ["O", 0.2913, 0.1262, 0.5649], ["Ti", 0.8775, 0.2573, 0.3324], ["O", 0.6255, 0.5552, 0.2997], ["O", 0.5636, 0.177, 0.2987], ["O", 0.0407, 0.0612, 0.8968], ["O", 0.775, 0.1939, 0.1845], ["O", 0.1846, 0.3159, 0.6794], ["O", 0.5179, 0.3878, 0.4208], ["O", 0.2559, 0.5577, 0.542], ["Zr", 0.4004, 0.892, 0.447], ["O", 0.9047, 0.2896, 0.9377], ["O", 0.557, 0.9196, 0.3031], ["O", 0.7679, 0.3938, 0.6557], ["O", 0.6283, 0.2002, 0.8179], ["O", 0.9783, 0.8541, 0.724]]}, "structure_after_r2scan": {"lattice_angstrom": [[10.758, 0.187, -0.2], [0.187, 10.752, -0.207], [-0.2, -0.207, 10.844]], "sites_fractional": [["O", 0.0795, 0.0546, 0.1189], ["Zr", 0.0941, 0.1905, 0.5497], ["Zr", 0.4338, 0.9276, 0.1512], ["O", 0.2111, 0.8813, 0.4373], ["O", 0.5139, 0.0232, 0.518], ["O", 0.3413, 0.2575, 0.9117], ["O", 0.77, 0.3566, 0.369], ["Zr", 0.334, 0.2361, 0.7241], ["O", 0.2252, 0.9473, 0.7889], ["O", 0.7686, 0.9735, 0.6328], ["Zr", 0.0519, 0.5435, 0.497], ["O", 0.6325, 0.7461, 0.9216], ["O", 0.8388, 0.1064, 0.4009], ["O", 0.4345, 0.7073, 0.3847], ["O", 0.3457, 0.0207, 0.311], ["Zr", 0.9393, 0.7482, 0.1332], ["O", 0.3671, 0.8421, 0.9518], ["O", 0.9403, 0.2029, 0.6737], ["Zr", 0.1512, 0.851, 0.6155], ["O", 0.0289, 0.8382, 0.2618], ["O", 0.437, 0.4294, 0.2204], ["Zr", 0.947, 0.3748, 0.7628], ["O", 0.1655, 0.7085, 0.7435], ["O", 0.7961, 0.0381, 0.8912], ["Zr", 0.6323, 0.7355, 0.3145], ["O", 0.4318, 0.0612, 0.7853], ["O", 0.3485, 0.8462, 0.6179], ["O", 0.4251, 0.6874, 0.7681], ["Zr", 0.4483, 0.2071, 0.4383], ["O", 0.8348, 0.9585, 0.1291], ["Zr", 0.1509, 0.9703, 0.2814], ["Zr", 0.9214, 0.1298, 0.0418], ["O", 0.5133, 0.2338, 0.6196], ["O", 0.969, 0.5659, 0.1432], ["O", 0.0256, 0.5225, 0.6862], ["O", 0.4079, 0.4071, 0.7468], ["O", 0.8633, 0.5843, 0.4739], ["Zr", 0.7313, 0.8945, 0.9777], ["O", 0.6598, 0.708, 0.5147], ["O", 0.9293, 0.5179, 0.9035], ["O", 0.7377, 0.4505, 0.0937], ["Zr", 0.9227, 0.0309, 0.7374], ["Zr", 0.2936, 0.5639, 0.733], ["O", 0.0896, 0.1481, 0.3523], ["O", 0.8814, 0.7795, 0.9515], ["Zr", 0.621, 0.6072, 0.0376], ["Zr", 0.7218, 0.0242, 0.2801], ["O", 0.5295, 0.2955, 0.0628], ["Zr", 0.6934, 0.501, 0.4862], ["Zr", 0.4928, 0.1449, 0.9629], ["O", 0.9663, 0.3028, 0.1768], ["Zr", 0.2928, 0.6849, 0.0374], ["O", 0.2779, 0.5981, 0.1869], ["O", 0.2044, 0.3348, 0.1158], ["Zr", 0.9924, 0.6838, 0.8214], ["O", 0.5867, 0.0019, 0.0621], ["O", 0.2356, 0.5356, 0.9174], ["O", 0.7818, 0.8509, 0.3759], ["O", 0.3037, 0.3208, 0.3792], ["O", 0.2535, 0.8642, 0.1487], ["Zr", 0.1421, 0.3239, 0.2783], ["Zr", 0.3489, 0.4032, 0.0418], ["O", 0.3426, 0.0609, 0.0424], ["Zr", 0.6013, 0.055, 0.6809], ["O", 0.7444, 0.7277, 0.1507], ["Ti", 0.9012, 0.436, 0.0571], ["O", 0.0538, 0.0153, 0.5892], ["Zr", 0.6218, 0.6801, 0.7354], ["Zr", 0.6124, 0.3488, 0.2377], ["O", 0.4485, 0.5571, 0.0052], ["Ti", 0.3926, 0.8748, 0.7853], ["Zr", 0.3412, 0.5338, 0.3529], ["Zr", 0.6074, 0.378, 0.7453], ["O", 0.0305, 0.7342, 0.5131], ["O", 0.6438, 0.5226, 0.8592], ["O", 0.1448, 0.505, 0.3382], ["O", 0.5747, 0.5254, 0.6262], ["Zr", 0.1849, 0.9589, 0.975], ["O", 0.1104, 0.7703, 0.9815], ["O", 0.8085, 0.6902, 0.7153], ["Zr", 0.8422, 0.7801, 0.5458], ["O", 0.572, 0.8795, 0.7462], ["O", 0.0103, 0.3442, 0.4498], ["O", 0.5021, 0.744, 0.1438], ["O", 0.2828, 0.1523, 0.5553], ["Ti", 0.8855, 0.2446, 0.3282], ["O", 0.6393, 0.5481, 0.3041], ["O", 0.5745, 0.1678, 0.3018], ["O", 0.0312, 0.0538, 0.8962], ["O", 0.7786, 0.1844, 0.1846], ["O", 0.1533, 0.3027, 0.7036], ["O", 0.5405, 0.377, 0.4256], ["O", 0.2542, 0.5545, 0.5454], ["Zr", 0.3997, 0.8871, 0.446], ["O", 0.9161, 0.2883, 0.9364], ["O", 0.5602, 0.9164, 0.3038], ["O", 0.7782, 0.3929, 0.6669], ["O", 0.616, 0.2045, 0.8267], ["O", 0.9735, 0.8467, 0.714]]}, "run_times": ["r²SCAN and HSE06 on the channel's crystal in our DFT code (8 atoms): 55 s on 16 vCPUs (Intel Xeon).", "melt, quench and vibrations of the glass with PET-MAD, 6 runs (99 atoms): 1,673 to 2,534 s each on 4 vCPUs (AMD EPYC, Intel Xeon).", "r²SCAN relaxation of the glass in our DFT code, 6 runs (99 atoms): 88 to 442 s each on 16 vCPUs (AMD EPYC, Intel Xeon).", "levels of the glass in our DFT code, once with HSE06 and twice with dielectric-dependent PBE0, 6 runs (99 atoms): 208 to 513 s each on 16 vCPUs (AMD EPYC, Intel Xeon).", "melt and quench of the insulator on the channel with PET-MAD, 10 runs (230 atoms): 555 to 1,229 s each on 16 vCPUs (AMD EPYC, Intel Xeon).", "r²SCAN relaxation of the stack in our DFT code, 10 runs (230 atoms): 255 to 760 s each on 16 vCPUs (AMD EPYC, Intel Xeon)."]}